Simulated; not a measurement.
{"series": "Core levels of the products of the adsorption of the hydrides of C, N, O and F on hydroxylated α-Al₂O₃(0001), with 5.1 terminal OH and 5.1 bridging OH per nm²", "what_changes": "the element", "about": "These values are gathered from the members' own records, and the series may have further members that aren't given here. A pair of members is compared in the methods that have both. The methods disagree on it if two put it in opposite orders, each by more than any stated margin, and it's otherwise too close to tell if one is within that margin. Signs are counted likewise. A percentage is null where the mean size is within the margin. Agreement between methods doesn't show that they're right.", "quantities": [{"quantity": "shift of the named atom's line from the free molecule's, in eV", "methods_and_checks": ["Plane-wave PAW DFT in VASP 6.6.1, as the difference of total energies with and without a core hole, corrected on a surface for the hole's periodic images. Each functional takes the same structure, which r²SCAN+rVV10 in our DFT code relaxed, mostly from a learned potential's proposal. Each element's binding energies are tied to one measured line, so the functionals' agreement on their size shows little, and it's their changes between members that test them. The runs have a frozen core, and on our test molecules r²SCAN's 2p shifts of Al, Si, P and S were on average 6 to 7% larger than all-electron PySCF's, by up to 0.6 eV, and some metals' were off by as large a share or more. A small shift whose initial- and final-state parts nearly cancel can be off by a larger one. A member with unlike atoms of an element gives the sort that its note names. Unless the quantity names an element, that atom can be of another element from one member to the next, as the one that binds comes first. Outside metals each face has its own zero, its vacuum level, so a change of binding energy between faces includes that of their potentials, and spectra wouldn't show it as it stands. Members can differ in their site and coverage, and their own records have the known errors."], "members": [{"member": "NH3", "note": "1s of N in NH4 (which has no bond to the surface), bonded to 4 H; counted from free NH3's N bonded to 3 H", "r²SCAN": 1.51, "HSE06": 1.63, "PBEsol": 1.25}, {"member": "HF", "note": "1s of F, bonded to Al of the surface; counted from free HF's F bonded to H; its sort is unchecked against measurements", "r²SCAN": -3.28, "HSE06": -3.33, "PBEsol": -3.34}], "agreement": {"margin": 0.1, "all methods": {"on_each_member's_sign": {"agree": 2, "disagree": 0}, "on_each_pair's_order": {"agree": 1, "disagree": 0}}, "HSE06 against r²SCAN": {"on_each_member's_sign": {"agree": 2, "disagree": 0}, "on_each_pair's_order": {"agree": 1, "disagree": 0}, "mean_difference": 0.035, "mean_absolute_difference_as_percent_of_the_mean_size": 3.5, "mean_absolute_difference_in_changes_between_members_as_percent_of_their_mean_size": 3.5}, "PBEsol against r²SCAN": {"on_each_member's_sign": {"agree": 2, "disagree": 0}, "on_each_pair's_order": {"agree": 1, "disagree": 0}, "mean_difference": -0.16, "mean_absolute_difference_as_percent_of_the_mean_size": 6.7, "mean_absolute_difference_in_changes_between_members_as_percent_of_their_mean_size": 4.2}}}, {"quantity": "shift from the substrate's own line, of a surface atom that the species has changed, in eV", "methods_and_checks": ["Plane-wave PAW DFT in VASP 6.6.1, as the difference of total energies with and without a core hole, corrected on a surface for the hole's periodic images. Each functional takes the same structure, which r²SCAN+rVV10 in our DFT code relaxed, mostly from a learned potential's proposal. Each element's binding energies are tied to one measured line, so the functionals' agreement on their size shows little, and it's their changes between members that test them. The runs have a frozen core, and on our test molecules r²SCAN's 2p shifts of Al, Si, P and S were on average 6 to 7% larger than all-electron PySCF's, by up to 0.6 eV, and some metals' were off by as large a share or more. A small shift whose initial- and final-state parts nearly cancel can be off by a larger one. A member with unlike atoms of an element gives the sort that its note names. Unless the quantity names an element, that atom can be of another element from one member to the next, as the one that binds comes first. Outside metals each face has its own zero, its vacuum level, so a change of binding energy between faces includes that of their potentials, and spectra wouldn't show it as it stands. Members can differ in their site and coverage, and their own records have the known errors."], "members": [{"member": "NH3", "note": "1s of surface O bonded to 3 Al", "r²SCAN": -0.46, "HSE06": -0.45, "PBEsol": -0.43}, {"member": "HF", "note": "2p3/2 of surface Al bonded to 3 O, and to F of the species; its sort is unchecked against measurements", "r²SCAN": 0.16, "HSE06": 0.21, "PBEsol": 0.25}], "agreement": {"margin": 0.1, "all methods": {"on_each_member's_sign": {"agree": 2, "disagree": 0}, "on_each_pair's_order": {"agree": 1, "disagree": 0}}, "HSE06 against r²SCAN": {"on_each_member's_sign": {"agree": 2, "disagree": 0}, "on_each_pair's_order": {"agree": 1, "disagree": 0}, "mean_difference": 0.03, "mean_absolute_difference_as_percent_of_the_mean_size": 9.7, "mean_absolute_difference_in_changes_between_members_as_percent_of_their_mean_size": 6.5}, "PBEsol against r²SCAN": {"on_each_member's_sign": {"agree": 2, "disagree": 0}, "on_each_pair's_order": {"agree": 1, "disagree": 0}, "mean_difference": 0.06, "mean_absolute_difference_as_percent_of_the_mean_size": 19.4, "mean_absolute_difference_in_changes_between_members_as_percent_of_their_mean_size": 9.7}}}]}